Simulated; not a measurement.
{"formula": "Sc2CoIr3Si4", "space_group": "P-4m2", "property": "Mössbauer parameters", "of": {"nucleus": "193Ir"}, "method": {"name": "r²SCAN", "program": "dft", "known_error": "These runs use's own PAW data, which differ from the ground state's."}, "notes": ["Spin–orbit coupling is left out, which can move the gradients at and beside Ir. In our tests it moved some heavy elements' by next to nothing, and Bi's in Bi₂Se₃ by over half.", "The remaining notes are on the crystal's structure and ground state.", "r²SCAN puts the magnetic metals Cr, Fe and Co too low in energy beside many of their compounds, so one that has been made can seem unstable, most of all where that element is among its competing phases."], "values": {"sites": {"Ir1": {"isomer_shift_mm_per_s": 0.72, "quadrupole_splitting_mm_per_s": 2.14, "Vzz_1e21_V_per_m2": 13.9, "asymmetry": 0, "Vzz_axis": "along c"}, "Ir2": {"isomer_shift_mm_per_s": 1.55, "quadrupole_splitting_mm_per_s": -1.3, "Vzz_1e21_V_per_m2": -8.37, "asymmetry": 0.17, "Vzz_axis": "along c (towards a neighbouring Si)"}}, "mean_isomer_shift_mm_per_s": 1.27}, "structure": {"cell": {"a": 3.913, "c": 9.988}, "sites": [["Sc", "2g", 0, 0.5, 0.2394], ["Co", "1a", 0, 0, 0], ["Ir", "1b", 0.5, 0.5, 0], ["Ir", "2g", 0, 0.5, 0.6376], ["Si", "1c", 0.5, 0.5, 0.5], ["Si", "1d", 0, 0, 0.5], ["Si", "2g", 0, 0.5, 0.872]], "relaxed_in": "r²SCAN", "starting_structure": "a calculated one from the Alexandria database"}, "ground_state": {"method": "r²SCAN", "program": "dft", "energy_above_hull_meV_per_atom": 71, "magnetic_order": "none"}, "notes_on_the_results": {"notes": ["The parameters are for atoms at rest. Velocities are for the γ ray of 73 keV. The splitting has the sign of eQVzz, for the ground level's tabulated quadrupole moment Q of +751 mb (Stone, IAEA, INDC(NDS)-0833, 2021). A site's number counts its element's sites in the structure's order.", "By Löwdin's projections in the DFT code, Ir1's d orbitals hold 8.14 electrons, and dxy + dx²−y² − (dxz + dyz)/2 − dz² is −0.11, with z along the axis of Vzz; Ir2's d orbitals hold 8.20 electrons, and dxy + dx²−y² − (dxz + dyz)/2 − dz² is +0.03, with z along the axis of Vzz. These counts move charge from anions to cations, so they compare only between sites with like neighbours, and to about 0.03 electron. A positive imbalance makes Vzz more positive, but uneven p orbitals, which aren't counted, often outweigh it.", "The isomer shift is against Ir metal, from the density at the nucleus by a straight line that is fitted to the measured shifts of 7 sites. So few sites make the known error itself unsure, and five of them are complex ions, which we calculated in salts of our own choice."]}, "run_times": {"this_property": ["r²SCAN single point with electric field gradients (10 atoms, 2,560 k-points): 2.2 min on 4 vCPUs (Intel Xeon).", "r²SCAN single point with electric field gradients on a coarser k-mesh as a check (10 atoms, 1,280 k-points): 69 s on 4 vCPUs (Intel Xeon).", "r²SCAN single point (10 atoms, 588 k-points): 40 s on 4 vCPUs (Intel Xeon).", "Together these used 16 vCPU-minutes."]}}